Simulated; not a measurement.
{"formula": "W4Mo5", "space_group": "I4/mmm", "property": "plasma frequency and Fermi velocity", "method": {"name": "r²SCAN", "program": "The DFT code and BoltzTraP2 26.3.1", "known_error": "In our tests on 28 metals, its plasma frequencies missed the measured ones by 13% in the median and were mostly too high, most of all in the magnets Fe and FeSn, at 1.7 and 2.6 times the measured."}, "notes": ["BoltzTraP2 interpolated the bands from 2418 irreducible k-points. The sums over the Fermi surface are at 300 K, without spin–orbit coupling. The plasma frequency is Drude's, unscreened. All electrons are taken to have one mean free path λ, which isn't calculated. Correlations that make electrons heavier are left out."], "values": {"plasma_frequency_eV": 7.48, "rms_fermi_velocity_1e5_m_per_s": 8.55, "resistivity_times_mean_free_path_1e-16_ohm_m2": 7.99, "lowest_plasma_frequency_eV": 7.39, "highest_plasma_frequency_eV": 7.66, "resistivity_times_mean_free_path_along_best_axis_1e-16_ohm_m2": 7.69, "resistivity_times_mean_free_path_along_worst_axis_1e-16_ohm_m2": 8.15}, "structure": {"cell": {"a": 9.476, "c": 3.157}, "sites": [["W", "8h", 0.3333, 0.3333, 0], ["Mo", "2a", 0, 0, 0], ["Mo", "8i", 0.3333, 0, 0]], "relaxed_in": "r²SCAN", "starting_structure": "a calculated one from the Alexandria database"}, "ground_state": {"method": "r²SCAN", "program": "dft", "energy_above_hull_meV_per_atom": 10, "magnetic_order": "none"}, "notes_on_the_results": {"notes": ["The plasma frequency is 7.39 eV in the ab plane and 7.66 along c, with a root mean square of 7.48. On their own k-mesh, these sums have 0.46 states per eV and atom at the Fermi level.", "The resistivity times λ is 8.15 × 10⁻¹⁶ Ω m² in the ab plane and 7.69 along c, with a harmonic mean of 7.99."]}, "run_times": {"this_property": ["r²SCAN single point with band energies (9 atoms, 375 k-points, bands at 78 k-points): 9 s on 4 vCPUs (AMD EPYC).", "r²SCAN single point with band energies, 10 runs (9 atoms, 375 k-points): from 9 s (bands at 159 k-points) to 24 s (bands at 997 k-points) on 16 vCPUs, summing to 2.6 min.", "BoltzTraP2, band interpolation and Boltzmann transport, 5 runs (9 atoms, 14 bands): from 20 s (78 irreducible k-points) to 75 s (2,418 irreducible k-points) on 4 vCPUs (AMD EPYC), summing to 2.9 min.", "Together these used 54 vCPU-minutes."]}}